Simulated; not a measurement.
{"formula": "Cd(VO)2(PO4)2", "space_group": "Fdd2", "property": "electric field gradients and quadrupole couplings", "method": {"name": "r²SCAN+U (U = 1 eV on V)", "program": "dft", "known_error": "In our tests on 74 crystals, none a known magnet or with a U, 83 quadrupole couplings lay typically 10% from the measured ones, but small ones can be far off, and in four salts with nearly degenerate d orbitals Fe's Mössbauer splittings were mostly 1.6 to 3 times too large."}, "notes": ["The gradients are for atoms at rest. Vzz is the tensor's principal value of largest size. A coupling is the size of eQVzz/h, for the isotope's tabulated quadrupole moment Q (Stone, IAEA, INDC(NDS)-0833, 2021). A site's number counts its element's sites in the structure's order.", "The gradients are those of the magnetic state, whose order, uneven filling of the orbitals or slight distortion can give a site a gradient or an asymmetry that the structure's symmetry forbids. Where it makes a site's atoms differ, the largest is given. An NQR line leaves out the hyperfine field of that order, which would split it.", "The remaining notes are on the crystal's structure and ground state.", "r²SCAN+U can choose the wrong magnetic order, or give one to a crystal that really has none.", "A U can give moments to a compound with one d electron that really has none, as it does the metal SrVO₃, and VO₂, whose ions really pair."], "caution": "Some of these results are doubtful; see the notes after them.", "structure": {"cell": {"a": 11.474, "b": 15.952, "c": 7.174}, "sites": [["Cd", "8a", 0, 0, 0], ["V", "16b", 0.1114, 0.1186, 0.6067], ["P", "16b", 0.0003, 0.2082, 0.9947], ["O", "16b", -0.0005, 0.0824, 0.492], ["O", "16b", 0.012, 0.1496, 0.8272], ["O", "16b", 0.0139, 0.3472, 0.6673], ["O", "16b", 0.1065, 0.2331, 0.4731], ["O", "16b", 0.1098, 0.2646, 0.015]], "relaxed_in": "r²SCAN+U (U = 1 eV on V)", "starting_structure": "a measured one from the Crystallography Open Database"}, "values": {"sites": {"Cd": {"Vzz_1e21_V_per_m2": 10.8, "asymmetry": 0.14}, "V": {"Vzz_1e21_V_per_m2": -2.46, "asymmetry": 0.93, "Vzz_axis": "at 18° to its shortest bond (to O)", "isotope": "51V", "quadrupole_coupling_size_MHz": 3.09, "highest_NQR_line_MHz": 0.6}, "P": {"Vzz_1e21_V_per_m2": 1.26, "asymmetry": 0.6}, "O1": {"Vzz_1e21_V_per_m2": -1.36, "asymmetry": 0.71, "isotope": "17O", "quadrupole_coupling_size_MHz": 0.84, "highest_NQR_line_MHz": 0.233}, "O2": {"Vzz_1e21_V_per_m2": 9.45, "asymmetry": 0.28, "isotope": "17O", "quadrupole_coupling_size_MHz": 5.85, "highest_NQR_line_MHz": 1.73}, "O3": {"Vzz_1e21_V_per_m2": 9.22, "asymmetry": 0.3, "isotope": "17O", "quadrupole_coupling_size_MHz": 5.71, "highest_NQR_line_MHz": 1.68}, "O4": {"Vzz_1e21_V_per_m2": -8.93, "asymmetry": 0.9, "isotope": "17O", "quadrupole_coupling_size_MHz": 5.53, "highest_NQR_line_MHz": 1.49}, "O5": {"Vzz_1e21_V_per_m2": -8.71, "asymmetry": 0.97, "isotope": "17O", "quadrupole_coupling_size_MHz": 5.39, "highest_NQR_line_MHz": 1.43}}}, "ground_state": {"method": "r²SCAN+U", "program": "dft", "energy_above_hull_meV_per_atom": 0, "magnetic_order": "ferromagnetic", "kind_of_order_is_decided_in_this_method": false}, "notes_on_the_results": {"notes": ["By Löwdin's projections, V's d orbitals hold 3.15 electrons, and dxy + dx²−y² − (dxz + dyz)/2 − dz² is +0.27, with z along the axis of Vzz. These counts move charge from anions to cations, so they compare only between sites with like neighbours, and to about 0.03 electron. A positive imbalance makes Vzz more positive, but uneven p orbitals, which aren't counted, often outweigh it.", "Where the asymmetry is near 1, Vzz's sign and axis say little.", "The remaining notes are on the crystal's structure and ground state.", "The magnetic order is undecided, since the lowest states are too close to rank with confidence.", "The gap depends on the order: in r²SCAN+U and on the same k-points, another state, with opposed spins and no net moment, has a gap that is 0.06 eV wider.", "The electrons with a U may settle in several states, and this is the lowest that a search found in this cell."]}, "run_times": {"this_property": ["r²SCAN+U single point with electric field gradients (30 atoms, 135 k-points, spin-polarised): 56 s on 16 vCPUs (AMD EPYC).", "r²SCAN+U single point (30 atoms, 135 k-points, spin-polarised): 97 s on 16 vCPUs (AMD EPYC).", "Together these used 41 vCPU-minutes."]}}